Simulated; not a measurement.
{"material": "Al0.67Sc0.33N with Si on 12.5% of the cation sites and compensating vacancies on 4.17% of the cation sites, stress-free", "series": ["Wurtzites with 6 Si on cation sites and 2 cation vacancies, in a cell of 48 formula units, stress-free: the host changes", "Al0.67Sc0.33N with 6 X on cation sites and 2 cation vacancies, in a cell of 48 formula units, stress-free: the element X changes", "Al0.67Sc0.33N with 3n Si on cation sites and n cation vacancies, in a cell of 48 formula units, stress-free: the number n changes"], "method": "Plane-wave PAW DFT in our DFT code, with static nuclei, in a neutral periodic cell of 48 formula units, Al24Sc16Si6N48. Structures were searched with the learned potential PET-MAD, which also proposed the steps, and relaxed on r²SCAN+rVV10's forces at the k-point (¼, ¼, ¼). Values in r²SCAN, PBEsol and LDA are each relaxed again in that functional, on its own lattice, and HSE06's are single points on the r²SCAN+rVV10 structures. Energies, gaps and charges are taken on four k-points that include Γ, after a search for lower electronic states, which also tries spin in the main method, and in the others if the gap is narrow. A gap is between the last filled and the first empty level there, a defect's included. The smooth cutoff is centred at 570 eV, or 510 eV in HSE06. The cell's size and c/a are free, and it keeps its hexagonal or cubic shape. The cations are in one fixed quasi-random arrangement. Coordinations are Hoppe's effective ones, with their weighted bond lengths. PET-MAD tried each compensating vacancy or guest anion on each site in turn, separately in each stress-free phase. The layered structure is the wurtzite's own cell, relaxed with each column's mean buckling held at zero, so it needn't be a minimum. Rock salt and zinc blende have a quasi-random arrangement of their own. Two cells' levels are lined up by the mean electrostatic potential at their N atoms. There is no vibrational, surface or interface energy.", "known_errors": ["The checks against measurements give mean differences, for r²SCAN+rVV10 unless another method is named. Our marks were set beforehand. A value's is in brackets, and changes between compositions or stresses have to be within 50% of their size, with 80% going the right way.", "The lattice constant a, against AlScN and GaScN films: 0.8% off on 13 values (mark 1%); the changes are 31% off; 9 of 9 go the right way. This met our marks.", "The ratio c/a, against AlScN, AlBN, GaScN and ZnMgO films: 0.9% off on 20 values (mark 1.5%); the changes are 33% off; 12 of 12 go the right way. This met our marks.", "The HSE06 gap, against AlScN, AlBN, AlYN and ZnMgO films: 12% off on 13 values (mark 10%); the changes are 39% off; 7 of 8 go the right way. This missed our marks.", "The dopant's share past which rock salt is lower than wurtzite, against where it first appears in films: 33% off on 4 values (mark 25%). This missed our marks. It's 49% against 35 to 40% in AlScN, 37% against 58% in ZnMgO, and 19% against 30% in AlCrN.", "Other dopants weren't checked, nor the effects of vacancies or strain.", "VASP's r²SCAN+rVV10 differs by 1% on 7 energies (of 339 meV per formula unit on average).", "In undoped crystals, on 33 energies (of 350 meV per formula unit on average), the differences from the RPA are 3% for r²SCAN+rVV10, 5% for r²SCAN, 9% for PBEsol, 6% for LDA and 4% for HSE06.", "A doped cell's stress-free phases are searched twice, the second time harder. So a lower form may remain.", "Another quasi-random arrangement of the dopants changed 36 energies between phases by 5% on average, and 27 meV per formula unit at most."], "energy_over_the_wurtzite_phase_meV_per_formula_unit": {"layered hexagonal (held flat)": {"r²SCAN+rVV10": 125.3, "r²SCAN": 136.0, "PBEsol": 86.1, "LDA": 77.5, "HSE06": 123.7, "methods_agree_on_the_sign": "yes"}, "rock salt": {"r²SCAN+rVV10": 159.8, "r²SCAN": 204.3, "PBEsol": 80.6, "LDA": 56.8, "HSE06": 170.1, "methods_agree_on_the_sign": "yes"}, "zinc blende": {"r²SCAN+rVV10": 99.9, "r²SCAN": 98.0, "PBEsol": 97.1, "LDA": 101.4, "HSE06": 103.1, "methods_agree_on_the_sign": "yes"}}, "lowest_of_these": {"r²SCAN+rVV10": "wurtzite", "r²SCAN": "wurtzite", "PBEsol": "wurtzite", "LDA": "wurtzite", "HSE06": "wurtzite"}, "changes": {"from": "AlN with Sc on 33.3% of the cation sites, stress-free", "the layered hexagonal (held flat) phase's energy over the wurtzite phase's, in meV per formula unit": {"r²SCAN+rVV10": 49.7, "r²SCAN": 49.7, "PBEsol": 45.4, "LDA": 46.5, "HSE06": 49.6, "methods_agree_on_the_sign": "yes"}, "the rock salt phase's energy over the wurtzite phase's, in meV per formula unit": {"r²SCAN+rVV10": 57.9, "r²SCAN": 56.9, "PBEsol": 54.2, "LDA": 53.5, "HSE06": 61.1, "methods_agree_on_the_sign": "yes"}, "the zinc blende phase's energy over the wurtzite phase's, in meV per formula unit": {"r²SCAN+rVV10": -3.7, "r²SCAN": -4.1, "PBEsol": -1.8, "LDA": -1.8, "HSE06": -3.8, "methods_agree_on_the_sign": "too close to tell"}, "the wurtzite phase's gap, in eV": {"r²SCAN+rVV10": -1.0, "r²SCAN": -1.02, "PBEsol": -0.86, "LDA": -0.83, "HSE06": -1.05, "methods_agree_on_the_sign": "yes"}, "the wurtzite phase's last filled and first empty levels, in eV": {"HSE06": [1.11, 0.06]}}, "phases": {"wurtzite": {"search": "PET-MAD relaxed 179 starts, of which 164 kept this phase, and r²SCAN+rVV10 refined 13.", "r²SCAN+rVV10": {"a_A": 3.243, "c_A": 4.985, "c_over_a": 1.537, "mean_u": 0.3973, "least_and_most_buckling_of_a_column_A": [0.02, 0.71], "volume_per_cation_site_A3": 22.71, "by_element": {"Al": {"coordination": 3.9, "bond_A": 1.901, "bader_charge_e": 2.49}, "Sc": {"coordination": 4.0, "bond_A": 2.076, "bader_charge_e": 1.88}, "Si": {"coordination": 3.9, "bond_A": 1.769, "bader_charge_e": 3.14}, "N": {"coordination": 3.4, "bond_A": 1.908, "bader_charge_e": -2.27}}}, "r²SCAN": {"a_A": 3.247, "c_A": 5.0}, "PBEsol": {"a_A": 3.249, "c_A": 4.974}, "LDA": {"a_A": 3.224, "c_A": 4.924}, "gap_eV": {"r²SCAN+rVV10": 2.7, "r²SCAN": 2.73, "PBEsol": 2.33, "LDA": 2.31, "HSE06": 3.53}, "lowest_sites_found": [{"what": "cation vacancy", "bonded_sites": ["N", "N", "N", "N"], "nearest_dopant_A": 3.1, "nearest_vacancy_A": 5.9}, {"what": "cation vacancy", "bonded_sites": ["N", "N", "N", "N"], "nearest_dopant_A": 3.1, "nearest_vacancy_A": 5.9}]}, "layered hexagonal (held flat)": {"r²SCAN+rVV10": {"a_A": 3.409, "c_A": 4.28, "c_over_a": 1.256, "mean_u": 0.5, "least_and_most_buckling_of_a_column_A": [0.0, 0.0], "volume_per_cation_site_A3": 21.54, "by_element": {"Al": {"coordination": 4.5, "bond_A": 1.968, "bader_charge_e": 2.51}, "Sc": {"coordination": 4.7, "bond_A": 2.099, "bader_charge_e": 1.88}, "Si": {"coordination": 3.9, "bond_A": 1.811, "bader_charge_e": 3.11}, "N": {"coordination": 4.1, "bond_A": 1.971, "bader_charge_e": -2.27}}}, "r²SCAN": {"a_A": 3.413, "c_A": 4.289}, "PBEsol": {"a_A": 3.415, "c_A": 4.262}, "LDA": {"a_A": 3.39, "c_A": 4.222}, "gap_eV": {"r²SCAN+rVV10": 2.15, "r²SCAN": 2.16, "PBEsol": 1.76, "LDA": 1.72, "HSE06": 2.97}, "last_filled_and_first_empty_levels'_shifts_from_the_wurtzite_phase_eV": {"HSE06": [0.38, -0.17]}}, "rock salt": {"search": "PET-MAD relaxed 171 starts, of which 171 kept this phase, and r²SCAN+rVV10 refined 18.", "r²SCAN+rVV10": {"a_A": 4.199, "volume_per_cation_site_A3": 18.51, "by_element": {"Al": {"coordination": 5.6, "bond_A": 2.047, "bader_charge_e": 2.52}, "Sc": {"coordination": 5.8, "bond_A": 2.163, "bader_charge_e": 1.9}, "Si": {"coordination": 5.3, "bond_A": 1.936, "bader_charge_e": 3.07}, "N": {"coordination": 5.3, "bond_A": 2.06, "bader_charge_e": -2.28}}}, "r²SCAN": {"a_A": 4.206}, "PBEsol": {"a_A": 4.196}, "LDA": {"a_A": 4.161}, "gap_eV": {"r²SCAN+rVV10": 1.72, "r²SCAN": 1.74, "PBEsol": 1.24, "LDA": 1.17, "HSE06": 2.53}, "last_filled_and_first_empty_levels'_shifts_from_the_wurtzite_phase_eV": {"HSE06": [0.06, -0.94]}, "lowest_sites_found": [{"what": "cation vacancy", "bonded_sites": ["N", "N", "N", "N", "N", "N"], "nearest_dopant_A": 3.0, "nearest_vacancy_A": 5.1}, {"what": "cation vacancy", "bonded_sites": ["N", "N", "N", "N", "N", "N"], "nearest_dopant_A": 3.0, "nearest_vacancy_A": 5.1}]}, "zinc blende": {"search": "PET-MAD relaxed 171 starts, of which 171 kept this phase, and r²SCAN+rVV10 refined 6.", "r²SCAN+rVV10": {"a_A": 4.512, "volume_per_cation_site_A3": 22.97, "by_element": {"Al": {"coordination": 3.9, "bond_A": 1.9, "bader_charge_e": 2.49}, "Sc": {"coordination": 3.9, "bond_A": 2.072, "bader_charge_e": 1.87}, "Si": {"coordination": 3.9, "bond_A": 1.772, "bader_charge_e": 3.13}, "N": {"coordination": 3.5, "bond_A": 1.91, "bader_charge_e": -2.26}}}, "r²SCAN": {"a_A": 4.519}, "PBEsol": {"a_A": 4.515}, "LDA": {"a_A": 4.478}, "gap_eV": {"r²SCAN+rVV10": 2.24, "r²SCAN": 2.26, "PBEsol": 1.85, "LDA": 1.86, "HSE06": 2.97}, "last_filled_and_first_empty_levels'_shifts_from_the_wurtzite_phase_eV": {"HSE06": [-0.12, -0.68]}, "lowest_sites_found": [{"what": "cation vacancy", "bonded_sites": ["N", "N", "N", "N"], "nearest_dopant_A": 3.2, "nearest_vacancy_A": 5.5}, {"what": "cation vacancy", "bonded_sites": ["N", "N", "N", "N"], "nearest_dopant_A": 3.2, "nearest_vacancy_A": 5.5}]}}, "r²SCAN+rVV10_structure_of_the_wurtzite_phase": {"cell_A": [[9.73, 0.0, 0.0], [0.0, 11.235, 0.0], [0.0, 0.0, 9.971]], "fractional_positions": {"Al": "0.9965 0.0086 0.0023; 0.1622 0.2380 0.9973; 0.0011 0.1629 0.2513; 0.9958 0.0054 0.5061; 0.9916 0.1711 0.7529; 0.1574 0.9246 0.2598; 0.9950 0.6621 0.7388; 0.1594 0.9170 0.7524; 0.3305 0.1672 0.2628; 0.5111 0.4095 0.2690; 0.5100 0.2493 0.5005; 0.5044 0.7473 0.9993; 0.5126 0.9174 0.2616; 0.5102 0.7488 0.5088; 0.5080 0.9083 0.7487; 0.8306 0.2478 0.0009; 0.6727 0.1638 0.2614; 0.6724 0.9988 0.5081; 0.8334 0.2553 0.5034; 0.6699 0.1678 0.7517; 0.8370 0.9205 0.2596; 0.6877 0.4988 0.5076; 0.6751 0.6632 0.7499; 0.8394 0.9221 0.7472", "Sc": "0.1700 0.4140 0.2317; 0.0016 0.5011 0.9776; 0.1500 0.7578 0.0052; 0.1602 0.7511 0.4901; 0.3371 0.9932 0.0010; 0.4937 0.2624 0.0032; 0.3372 0.9939 0.4892; 0.3271 0.1632 0.7340; 0.4990 0.4191 0.7306; 0.3388 0.6684 0.2272; 0.3237 0.4956 0.4743; 0.3264 0.6608 0.7666; 0.6726 0.0038 0.9985; 0.8435 0.4163 0.2496; 0.8287 0.7540 0.9944; 0.6725 0.6627 0.2490", "Si": "0.1534 0.2558 0.4998; 0.1536 0.4093 0.7572; 0.9920 0.6784 0.2628; 0.8352 0.4160 0.7567; 0.6558 0.4940 0.9954; 0.8303 0.7536 0.5044", "N": "0.9960 0.0020 0.1966; 0.1669 0.2282 0.1864; 0.0021 0.1695 0.4479; 0.1570 0.3903 0.4301; 0.9989 0.0090 0.6933; 0.1412 0.2619 0.6799; 0.9926 0.1681 0.9414; 0.1570 0.3890 0.9297; 0.0026 0.5378 0.1892; 0.1428 0.7591 0.2229; 0.9701 0.6843 0.4364; 0.1490 0.9295 0.4454; 0.9942 0.4879 0.7346; 0.1515 0.7543 0.7015; 0.9891 0.6723 0.9224; 0.1519 0.9315 0.9414; 0.3379 0.9973 0.2251; 0.5021 0.2443 0.2216; 0.3193 0.1815 0.4626; 0.5220 0.4147 0.4665; 0.3353 0.9796 0.7009; 0.5112 0.2394 0.6893; 0.3253 0.1655 0.9395; 0.5185 0.4257 0.9294; 0.3516 0.4922 0.2499; 0.5183 0.7657 0.1872; 0.3497 0.6815 0.4460; 0.5235 0.9085 0.4505; 0.2958 0.4846 0.6944; 0.5157 0.7435 0.6984; 0.3326 0.6865 0.9733; 0.5129 0.9030 0.9353; 0.6732 0.0013 0.2101; 0.8371 0.2363 0.1903; 0.6742 0.1605 0.4529; 0.8179 0.4043 0.4401; 0.6725 0.0011 0.6993; 0.8321 0.2624 0.6996; 0.6716 0.1761 0.9387; 0.8099 0.4130 0.9390; 0.6570 0.4878 0.1732; 0.8491 0.7600 0.2015; 0.6803 0.6705 0.4602; 0.8335 0.9112 0.4549; 0.7005 0.5034 0.6956; 0.8340 0.7541 0.6848; 0.6591 0.6471 0.9445; 0.8473 0.9252 0.9334"}}, "run_times": ["one phase's search with PET-MAD, and its r²SCAN+rVV10 relaxations in our DFT code, 6 runs (94 atoms): 350 to 2,788 s each on 8 vCPUs (AMD EPYC, Intel Xeon).", "one route's r²SCAN+rVV10 relaxations and elastic bands in our DFT code, with starts and steps from PET-MAD (94 atoms): 1,514 s on 8 vCPUs (Intel Xeon).", "r²SCAN+rVV10 single points in our DFT code, with a search for lower electronic states and Bader charges (94 atoms): 526 s on 8 vCPUs (AMD EPYC).", "the phases, bands and saddle relaxed again in r²SCAN, in our DFT code, with steps from PET-MAD (94 atoms): 1,610 s on 8 vCPUs (Intel Xeon).", "r²SCAN single points in our DFT code, with a search for lower electronic states (94 atoms): 882 s on 8 vCPUs (Intel Xeon).", "the phases, bands and saddle relaxed again in PBEsol, in our DFT code, with steps from PET-MAD (94 atoms): 1,298 s on 8 vCPUs (Intel Xeon).", "PBEsol single points in our DFT code, with a search for lower electronic states (94 atoms): 312 s on 8 vCPUs (Intel Xeon).", "the phases, bands and saddle relaxed again in LDA, in our DFT code, with steps from PET-MAD (94 atoms): 1,614 s on 8 vCPUs (Intel Xeon).", "LDA single points in our DFT code, with a search for lower electronic states (94 atoms): 241 s on 8 vCPUs (Intel Xeon).", "HSE06 single points in our DFT code, with a search for lower electronic states (94 atoms): 675 s on 16 vCPUs (AMD EPYC)."]}